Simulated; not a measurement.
{"what": "The passage of one Pt atom through monolayer 1H-MoS₂ with a vacancy of one Mo and three of its S neighbours (cut from the upper face).", "series": ["Metals through monolayer 1H-MoS₂ with a vacancy of one Mo and three of its S neighbours (cut from the upper face) (the metal changes)", "Pt through openings in monolayer 1H-MoS₂ (the opening changes)"], "method": "Plane-wave PAW DFT in our DFT code, with a smooth cutoff about 570 eV, Gaussian smearing of 0.01 eV, a dipole correction and a search for lower electronic states at each minimum and top. Structures, and every value that names no other method, are from r²SCAN+rVV10 on Γ alone, at its own lattice constant. The values of HSE06+rVV10, rev-vdW-DF2, RPBE are single points at those structures, and not their own minima or saddles. HSE06's rVV10 has our DFT code's own fitted damping. RPBE has no dispersion. Each value under energies includes the change that r²SCAN+rVV10 gave on a Γ-centred 3×3 k-mesh. The periodic cell is neutral, with one guest, and the sheet free-standing, with no substrate, metal film or field. Energies are static, with no zero-point or thermal terms, and with collinear spin and no spin–orbit coupling.", "search": "The learned potential PET-MAD-S 1.6 proposed the structures: it dropped the atom on up to ten spots of each face (or of one, where they're alike) and put it at 16 random places in the sheet, all within 2.4 Å of the defect's middle. The minima and tops given here were then relaxed in r²SCAN+rVV10, with every atom free and the cell fixed, the tops by a climbing elastic band. The atom was also dropped into the widest channel, and straight over the potential's best landing, in r²SCAN+rVV10 itself. The path is the lowest over all those hops, which may be joined through copies by symmetry. Hops that looked far lower than the highest weren't climbed. No path was tried on which the atom stays behind in place of one of the sheet's, so a lower route may exist.", "lab_check": "The barriers are unchecked, as we found no measured one for a metal's passage through a known opening. Against related measurements, mostly on supported sheets or bulk crystals, r²SCAN+rVV10 missed two of our marks. Taking a top under the free atom's energy plus 0.3 eV as passable, it gave 4 of 5 reported outcomes (3 of them inferred with DFT's help), but not the only one that was blocked, Au at bilayer silica. For K on graphene it gave a binding 46% (0.46 eV) stronger, and a height just over 7% lower, than those on graphite, against marks of 25% and 7%. It met our marks on 6 bond lengths in graphene's holes (1.2% off on average; 4 are EXAFS fits of N-doped carbon powders) and on adatoms' sites and magnetism (5 of 6 right, but not Co's site).", "known_errors": "The search can miss a lower path or minimum. A second one, with other random starts and twice the effort, moved 5 of 58 random cases' barriers by over 0.1 eV: one down by 0.4 eV (53%), and four up by 8 to 14%. Another learned potential led DFT to a barrier over 0.1 eV lower in 2 of 27 (by 4 to 5%), and to such a deeper minimum in 1 of 28 (by 7% of its binding). Cells about twice as large moved 10 barriers by 0.05 eV on average (1.5% of their mean, but 45% of the smallest), and their binding energies by up to 7%, though the cases that depend most on the k-mesh weren't among them. In 4 cases VASP, on the same structures, differed by up to 0.02 eV in the barrier (at most 8%) and up to 0.13 eV in the binding energy (29% of that one).", "definitions": "A minimum counts if the guest has pulled none of the sheet's atoms from its place and lies within 3.2 Å of the defect's axis, or else only where no other was found. A landing is the lowest such one that an atom dropped from that side relaxed into, which can lie within the sheet, or at which the proposed paths stopped at over 2.1 Å from the middle on that side, if the way from there has the same top. A barrier is the path's top over that landing, so it leaves out the energy to get away again afterwards. The binding energy is the free atom's and the empty sheet's, less that of the deepest minimum that counts, which needn't lie on the path. A height is over the sheet's middle plane, as that lies about the atom. The solid metal is fcc Pt.", "empty_sheet": {"cell": "Mo26S51", "unstrained_lattice_constant_A": 3.172, "faces_are_alike": false, "widest_straight_channel_radius_to_the_nuclei_A": 1.73, "cell_moment_muB": {"r²SCAN+rVV10": 0.0, "HSE06+rVV10": 0.0, "rev-vdW-DF2": 0.0, "RPBE": 0.0}, "highest_filled_and_lowest_empty_level_from_the_upper_vacuum_eV": {"r²SCAN+rVV10": [-5.88, -4.88], "HSE06+rVV10": [-6.18, -4.74]}, "about": "This is the lowest form that was found from starts near the plain cut. One whose atoms have hopped to other sites could be lower.", "largest_move_as_the_opening_relaxed_A": 2.43, "rebuilt": "Its lowest form that was found, which is used here, has moved one S from a height of -1.6 to 0.8 Å."}, "free_atom_moment_muB": {"r²SCAN+rVV10": 2.0, "HSE06+rVV10": 2.0, "rev-vdW-DF2": 2.0, "RPBE": 2.0}, "outcome": "A trap lies on the path, out of which the atom has to climb about 1.2 eV in r²SCAN+rVV10, more than the barrier from above. On the way from below the atom meets a trap, out of which it has to climb about 1.9 eV in r²SCAN+rVV10, more than the barrier from that side. A negative barrier means that those single points put the top's structure under the landing's, so that they show no barrier at that structure. In r²SCAN+rVV10 the opening holds the atom 3.8 eV more tightly than the perfect sheet does, so getting away costs more than passing.", "energies": {"barrier_from_above_eV": {"r²SCAN+rVV10": 0.05, "HSE06+rVV10": -0.02, "rev-vdW-DF2": 0.06, "RPBE": 0.1}, "binding_energy_eV": {"r²SCAN+rVV10": 6.88, "HSE06+rVV10": 6.69, "rev-vdW-DF2": 6.68, "RPBE": 5.69}, "top_over_the_free_atom_eV": {"r²SCAN+rVV10": -5.01, "HSE06+rVV10": -4.65, "rev-vdW-DF2": -4.98, "RPBE": -3.96}, "top_over_the_deepest_minimum_eV": {"r²SCAN+rVV10": 1.87, "HSE06+rVV10": 2.04, "rev-vdW-DF2": 1.69, "RPBE": 1.73}, "deepest_minimum_over_the_solid_metal_eV": {"r²SCAN+rVV10": -0.77}, "top_over_the_solid_metal_eV": {"r²SCAN+rVV10": 1.1}, "deepest_minimum_over_an_adatom_on_the_perfect_sheet_eV": {"r²SCAN+rVV10": -3.76, "HSE06+rVV10": -3.8, "rev-vdW-DF2": -3.59, "RPBE": -3.55}, "top_over_an_adatom_on_the_perfect_sheet_eV": {"r²SCAN+rVV10": -1.9, "HSE06+rVV10": -1.77, "rev-vdW-DF2": -1.9, "RPBE": -1.82}}, "landing_from_above": {"height_A": 1.43, "nearest_neighbours_A": {"S": [2.26, 2.38], "Mo": [2.7]}, "guest_hirshfeld_moment_muB": 0.0, "guest_bader_charge_e": -0.15, "largest_move_of_a_sheet_atom_A": 0.48, "cell_moment_muB": {"r²SCAN+rVV10": 0.0, "HSE06+rVV10": 0.0, "rev-vdW-DF2": 0.0, "RPBE": 0.0}, "highest_filled_and_lowest_empty_level_from_the_upper_vacuum_eV": {"r²SCAN+rVV10": [-5.74, -5.1], "HSE06+rVV10": [-6.09, -4.97]}}, "landing_from_below": {"height_A": -1.36, "nearest_neighbours_A": {"S": [2.26, 2.35, 2.35], "Mo": [2.69, 2.69]}, "guest_hirshfeld_moment_muB": 0.0, "guest_bader_charge_e": -0.05, "largest_move_of_a_sheet_atom_A": 0.18, "cell_moment_muB": {"r²SCAN+rVV10": 0.0, "HSE06+rVV10": 0.0, "rev-vdW-DF2": 0.0, "RPBE": 0.0}, "highest_filled_and_lowest_empty_level_from_the_upper_vacuum_eV": {"r²SCAN+rVV10": [-5.81, -4.98], "HSE06+rVV10": [-6.11, -4.85]}}, "deepest_minimum": {"height_A": -0.34, "nearest_neighbours_A": {"S": [2.3, 2.32, 2.32], "Mo": [2.91, 2.91]}, "guest_hirshfeld_moment_muB": 0.0, "guest_bader_charge_e": -0.21, "largest_move_of_a_sheet_atom_A": 0.79, "cell_moment_muB": {"r²SCAN+rVV10": 0.0, "HSE06+rVV10": 0.0, "rev-vdW-DF2": 2.0, "RPBE": 2.0}, "highest_filled_and_lowest_empty_level_from_the_upper_vacuum_eV": {"r²SCAN+rVV10": [-5.78, -5.36], "HSE06+rVV10": [-6.13, -5.22]}}, "top_of_the_path": {"height_A": 1.26, "nearest_neighbours_A": {"S": [2.27, 2.38], "Mo": [2.68, 3.02]}, "guest_hirshfeld_moment_muB": 0.0, "guest_bader_charge_e": -0.16, "largest_move_of_a_sheet_atom_A": 0.31, "cell_moment_muB": {"r²SCAN+rVV10": 0.0, "HSE06+rVV10": 0.0, "rev-vdW-DF2": 0.0, "RPBE": 0.0}, "highest_filled_and_lowest_empty_level_from_the_upper_vacuum_eV": {"r²SCAN+rVV10": [-5.78, -5.15], "HSE06+rVV10": [-6.15, -5.0]}, "energy_of_bending_the_sheet_alone_eV": 0.43}, "path": {"about": "From above to below, in r²SCAN+rVV10, without the finer mesh. Energies count from the landing from above, and the images' include the smearing's entropy.", "steps": [{"minimum_eV": 0.0, "height_A": 1.43, "nearest_neighbours_A": {"S": [2.26, 2.38], "Mo": [2.7]}}, {"hop": "climbed", "top_eV": 0.05, "images_height_A": [1.43, 1.26, 0.86, 0.69, 0.38, 0.16, -0.0, -0.2, -0.34], "images_eV": [0.0, 0.05, -0.35, -0.47, -0.84, -1.28, -1.47, -1.68, -1.84], "images_cell_moment_muB": [0.0, 0.0, 0.0, 0.0, 0.0, 0.0, 0.0, 0.0, 0.0]}, {"minimum_eV": -1.84, "height_A": -0.34, "nearest_neighbours_A": {"S": [2.3, 2.32, 2.32], "Mo": [2.91, 2.91]}}, {"hop": "climbed", "top_eV": -0.64, "images_height_A": [-0.34, -0.45, -0.89, -1.27, -1.36], "images_eV": [-1.84, -1.69, -0.99, -0.64, -0.66], "images_cell_moment_muB": [0.0, 0.0, 0.0, 0.0, 0.0]}, {"minimum_eV": -0.66, "height_A": -1.36, "nearest_neighbours_A": {"S": [2.26, 2.35, 2.35], "Mo": [2.69, 2.69]}}], "crosses_this_far_from_the_axis_A": 0.4}, "structures": {"about": "Cartesian positions in Å, from r²SCAN+rVV10, of the guest and of 24 of the sheet's atoms about its way.", "cell": [[14.276, 8.242, 0.0], [-14.276, 8.242, 0.0], [0.0, 0.0, 17.0]], "empty": ["Mo 3.17 0.05 -0.02", "Mo -4.74 2.74 -0.04", "S -3.02 1.74 1.44", "S -3.20 1.85 -1.69", "S 1.18 -0.68 0.83", "Mo -1.60 2.76 -0.19", "S 0.07 1.60 -1.20", "S -1.56 4.50 1.46", "S -1.61 4.60 -1.66", "Mo 1.65 2.79 -0.08", "S 3.13 1.86 1.53", "S 3.20 1.80 -1.61", "S 1.57 4.56 1.51", "Mo -1.59 -2.82 -0.08", "S -0.04 -3.64 1.53", "S 0.04 -3.67 -1.61", "Mo 1.54 -2.77 -0.02", "Mo -4.72 -2.73 -0.07", "S -3.16 -3.64 1.51", "S -3.14 -3.70 -1.62", "S -4.68 -0.89 1.46", "S -4.79 -0.90 -1.66", "Mo -3.19 0.00 -0.19", "S -1.35 -0.86 -1.20"], "landing_from_above": ["Pt -1.00 0.07 1.34", "Mo 3.11 0.04 0.01", "Mo -4.72 2.71 -0.04", "S -2.82 1.60 1.53", "S -3.20 1.87 -1.72", "S 1.03 -0.70 0.72", "Mo -1.56 2.72 -0.21", "S 0.05 1.64 -1.42", "S -1.54 4.46 1.45", "S -1.61 4.59 -1.66", "Mo 1.59 2.74 -0.13", "S 3.07 1.85 1.54", "S 3.18 1.78 -1.60", "S 1.55 4.53 1.49", "Mo -1.55 -2.66 -0.11", "S -0.04 -3.59 1.53", "S 0.04 -3.63 -1.60", "Mo 1.57 -2.77 -0.02", "Mo -4.73 -2.73 -0.08", "S -3.12 -3.56 1.49", "S -3.12 -3.67 -1.60", "S -4.65 -0.87 1.40", "S -4.82 -0.93 -1.71", "Mo -3.16 0.02 -0.29", "S -1.51 -0.91 -1.64"], "landing_from_below": ["Pt 0.89 -0.51 -1.24", "Mo 3.20 0.11 -0.02", "Mo -4.74 2.74 -0.07", "S -3.01 1.74 1.40", "S -3.22 1.86 -1.74", "S 1.24 -0.71 0.99", "Mo -1.61 2.75 -0.23", "S 0.12 1.70 -1.31", "S -1.56 4.47 1.43", "S -1.61 4.61 -1.68", "Mo 1.68 2.84 -0.08", "S 3.14 1.90 1.55", "S 3.23 1.86 -1.62", "S 1.57 4.59 1.52", "Mo -1.62 -2.88 -0.08", "S -0.07 -3.67 1.55", "S 0.00 -3.73 -1.62", "Mo 1.51 -2.83 -0.02", "Mo -4.72 -2.74 -0.07", "S -3.19 -3.66 1.52", "S -3.17 -3.75 -1.63", "S -4.65 -0.88 1.43", "S -4.80 -0.91 -1.68", "Mo -3.19 0.02 -0.23", "S -1.41 -0.96 -1.31"], "deepest_minimum": ["Pt 0.24 -0.14 -0.27", "Mo 3.12 -0.03 0.06", "Mo -4.74 2.74 -0.05", "S -3.03 1.75 1.44", "S -3.21 1.85 -1.70", "S 1.46 -0.85 1.54", "Mo -1.59 2.70 -0.20", "S 0.04 1.73 -1.63", "S -1.55 4.46 1.44", "S -1.60 4.57 -1.67", "Mo 1.55 2.73 -0.12", "S 3.08 1.85 1.53", "S 3.15 1.74 -1.58", "S 1.53 4.52 1.48", "Mo -1.59 -2.71 -0.12", "S -0.07 -3.59 1.53", "S 0.07 -3.60 -1.58", "Mo 1.59 -2.69 0.06", "Mo -4.73 -2.73 -0.09", "S -3.15 -3.58 1.48", "S -3.14 -3.67 -1.64", "S -4.64 -0.89 1.44", "S -4.76 -0.90 -1.67", "Mo -3.13 0.02 -0.20", "S -1.47 -0.90 -1.63"], "top_of_the_path": ["Pt -1.02 0.01 1.21", "Mo 3.14 0.03 0.01", "Mo -4.72 2.72 -0.05", "S -2.79 1.57 1.50", "S -3.22 1.88 -1.75", "S 1.10 -0.71 0.79", "Mo -1.58 2.72 -0.23", "S 0.06 1.65 -1.44", "S -1.55 4.45 1.44", "S -1.61 4.61 -1.68", "Mo 1.59 2.74 -0.12", "S 3.08 1.85 1.53", "S 3.19 1.78 -1.61", "S 1.55 4.53 1.48", "Mo -1.54 -2.68 -0.07", "S -0.03 -3.60 1.56", "S 0.04 -3.63 -1.58", "Mo 1.58 -2.78 0.01", "Mo -4.74 -2.73 -0.08", "S -3.14 -3.57 1.50", "S -3.11 -3.66 -1.59", "S -4.68 -0.87 1.39", "S -4.85 -0.95 -1.73", "Mo -3.23 0.04 -0.30", "S -1.45 -0.85 -1.49"]}, "run_times": ["relaxation with r²SCAN+rVV10 in our DFT code (3 atoms): 6 s on 8 vCPUs (AMD EPYC).", "starting structures, relaxed by the learned potential PET-MAD-S 1.6 (77 atoms): 66 s on 4 vCPUs (AMD EPYC).", "r²SCAN+rVV10 relaxations in our DFT code, with searches for lower electronic states, 33 runs (77 to 78 atoms): 94 to 1,337 s each on 16 vCPUs (AMD EPYC, Intel Xeon).", "a search for resting places and paths, by the learned potential PET-MAD-S 1.6 (78 atoms): 278 s on 8 vCPUs (AMD EPYC).", "r²SCAN+rVV10 climbing elastic band in our DFT code, with a search for lower electronic states at its top, 2 runs (78 atoms): 1,576 to 3,055 s each on 16 vCPUs (AMD EPYC).", "single points in our DFT code, with searches for lower electronic states, by r²SCAN+rVV10, rev-vdW-DF2, RPBE, 6 runs (1 to 78 atoms): 229 to 1,810 s each on 16 vCPUs (AMD EPYC, Intel Xeon).", "HSE06+rVV10 single point in our DFT code, started from r²SCAN+rVV10's, with searches for lower electronic states, 6 runs (1 to 78 atoms): 45 to 163 s each on one H200.", "single points in our DFT code, with searches for lower electronic states, by r²SCAN+rVV10 (77 atoms): 177 s on 16 vCPUs (AMD EPYC).", "r²SCAN+rVV10 relaxation of the solid metal in our DFT code (1 atoms): 10 s on 8 vCPUs (AMD EPYC)."]}